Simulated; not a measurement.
{"formula": "PdAsS", "space_group": "Pmn2_1", "property": "relaxed structure and formation energy", "method": {"name": "r²SCAN", "program": "dft", "known_error": "On compounds other than oxides and halides in our tests, it missed measured formation enthalpies by 0.06 eV per atom and volumes by 1.6% on average. Its competing phases and elements may have used any of our builds. Put on one zero, their energies agreed within 0.13 meV per atom in nine of ten, but about one magnetic run in fifty ended in another state."}, "notes": ["A learned potential took the relaxation's first steps, and DFT finished it. No distortion of lower symmetry was looked for, except any that an order of spins or orbitals brings, so the crystal may be unstable against one.", "The hull is built from a list of measured and predicted phases of these elements, in the same method. Most of those were relaxed by a learned potential and then loosely by DFT, which in a few left the potential's cell as it was.", "In our tests the cohesive energies of 22 transition metals missed by 0.4 eV per atom on average, and a compound carries its elements' errors in proportion.", "The states at the Fermi level are averaged over about 0.1 eV."], "structure": {"cell": {"a": 3.814, "b": 4.897, "c": 5.932}, "sites": [["Pd", "2a", 0, 0.2461, 0], ["As", "2a", 0, 0.0543, 0.3863], ["S", "2a", 0, 0.4286, 0.612]], "relaxed_in": "r²SCAN", "before_relaxation": {"source": "a calculated one from the Alexandria database", "space_group": "Pmn2_1", "cell": {"a": 3.876, "b": 4.89, "c": 5.961}, "sites": [["Pd", "2a", 0, 0.2495, 0], ["As", "2a", 0, 0.051, 0.3861], ["S", "2a", 0, 0.4324, 0.6128]]}}, "values": {"formation_energy_eV_per_atom": -0.384, "energy_above_hull_meV_per_atom": 26, "cohesive_energy_eV_per_atom": 3.69, "band_gap_eV": 0.0, "states_at_fermi_level_per_eV_per_atom": 0.55, "unenhanced_sommerfeld_coefficient_mJ_per_K2_per_mol_of_atoms": 1.3, "density_g_per_cm3": 6.4, "volume_Å3_per_atom": 18.46, "magnetic_order": "none", "dimensions_of_bonding": 3, "is_polar": true, "nearest_neighbours_Å": {"As–S": 2.27, "Pd–S": 2.47}, "neighbours": {"Pd": "3 S (1 at 2.47 and 2 at 2.57 Å) and 3 As (1 at 2.48 and 2 at 2.50 Å) [PdS₃As₃ octahedron, angles 82 to 99°]", "As": "1 S at 2.27 Å and 3 Pd (1 at 2.48 and 2 at 2.50 Å)", "S": "1 As at 2.27 Å and 3 Pd (1 at 2.47 and 2 at 2.57 Å)"}, "shortest_distances_of_other_pairs_Å": {"Pd–Pd": 3.81}, "lowest_mixture_of_other_formulas": [{"formula": "PdS", "space_group": "P4_2/m", "share_of_atoms": 0.444, "formation_energy_eV_per_atom": -0.467, "structure_is_from": "the Materials Project"}, {"formula": "PdAs2", "space_group": "Pa-3", "share_of_atoms": 0.333, "formation_energy_eV_per_atom": -0.345, "structure_is_from": "the Materials Project"}, {"formula": "As4S4", "space_group": "P2_1/c", "share_of_atoms": 0.222, "formation_energy_eV_per_atom": -0.169, "structure_is_from": "the Materials Project"}], "energy_above_that_mixture_meV_per_atom": -24}, "measured": ["Measured on AsPdS (P213): volume 17.56 Å³/atom (diffraction)."], "notes_on_the_results": {"notes": ["Through its 3 S, Pd shares corners with 6 Pd (Pd–S–Pd 96 to 118°). That count leaves out As.", "The formation energy is relative to fcc Pd (ferromagnetic in r²SCAN, unlike the real metal; the moments lower that metal by about 10 meV per Pd atom), black As (not its usual form) and orthorhombic S₈.", "The crystal lies 26 meV per atom above another structure of this formula, a measured one (COD 9012262) in space group P2_13. That structure has a formation energy of −0.410 eV per atom and 17.9 Å³ per atom, and is listed with 12 atoms in its primitive cell. On its own mesh of k-points, that structure's gap is zero in r²SCAN.", "No lower state came from starting with parallel or opposed spins."]}, "run_times": {"relaxation_and_ground_state": ["The learned potential PET-MAD, first guess at the structure, which DFT may not use (6 atoms): 10 s on 4 vCPUs (Intel Xeon).", "r²SCAN single point, 12 runs: from 10 s (6 atoms, 300 k-points, light settings) to 27 s (12 atoms, 150 k-points, spin-polarised, light settings) on 4 vCPUs (Intel Xeon), summing to 3.5 min.", "r²SCAN single point, 2 runs (12 atoms, spin-polarised, light settings): 7 s (189 k-points) and 14 s (160 k-points) on 16 vCPUs.", "r²SCAN relaxation (6 atoms, 350 k-points, 6 steps): 39 s on 4 vCPUs (Intel Xeon).", "r²SCAN single point with band energies (6 atoms, 400 k-points, bands at 338 k-points): 13 s on 16 vCPUs (Intel Xeon).", "Together these used 27 vCPU-minutes."]}}